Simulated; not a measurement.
{"reaction": "Co(EtCp)2 + H2 → Co(EtCp)H + EtCpH", "what": "Exchange of EtCp in bis(ethylcyclopentadienyl)cobalt with H2, in the gas", "ligands": {"EtCp": "ethylcyclopentadienyl"}, "about": "Each species is calculated as one uncharged molecule in vacuum, in its lowest form found, whatever its form in a real solid, liquid or vapour. Molecules are chosen to fill series, and some have never been made.", "series": ["Exchange of EtCp in M(EtCp)2 with H2, in the gas", "Exchange of X in CoX2 with H2, in the gas", "Exchange of EtCp in Co(EtCp)2 with a co-reactant, in the gas"], "method": {"program": "The DFT code, in Gaussian basis sets, with all electrons and scalar relativity (X2C).", "structures": "Shapes, conformers and spins were searched with the learned potential OrbMol-v2. The lowest few of each spin were then relaxed in PBE0-D3(BJ), which also gave the harmonic vibrations. That used x2c-TZVPPall on C and H, and the energies' basis on other atoms.", "energies": "Single points on those structures, each with a search for lower electronic states, in x2c-TZVPPall (quadruple zeta from K on) with added diffuse functions, and with no counterpoise correction. Open shells are unrestricted, and so is a singlet where that lowers it. Each species has the spin that is lowest in ωB97M-V, which is the main method. ωB97M(2) is a double hybrid. Its second-order term can fail badly for a partly filled d shell, above all in the first row.", "thermal_terms": "An ideal gas at 1 bar, of rigid rotors with PBE0-D3(BJ)'s unscaled harmonic vibrations. The entropy of modes under about 100 cm⁻¹ is damped by Grimme's formula. Only one conformer counts, so entropies and free energies of floppy molecules are rough. All the methods share these terms, and the spin–orbit shift.", "charges_and_bond_orders": "Intrinsic charges and spin populations come from the DFT code's own form of intrinsic atomic orbitals, and bond orders are Wiberg–Mayer indices in similar orbitals.", "spin_orbit_coupling": "Only degenerate radicals' first-order lowering is counted, from their PBE0 orbitals, or for a free atom from the DFT code's built-in PBE atom."}, "check_against_measurements": "This reaction counts as unchecked, as the check had too few cases like it. On 30 measured exchange enthalpies (nearly all the mean, per ligand, of replacing all of a centre's halides, methyls or hydrides with HF or water), ωB97M-V is off by a mean of 5 kJ/mol (11%), and passes the marks that were set beforehand.", "check_of_the_search": "Of 139 random reactions that were searched again, with 2.5 times the effort and other random starts, 0 of 263 species and 2 of 32 saddles came out over 4 kJ/mol lower. The largest fall in a barrier was 41 kJ/mol (13%). The reaction enthalpies moved by a mean of 0.1 kJ/mol (0.04%). That leaves out 1 whose repeat hadn't ended.", "doubts": ["Some of these results are doubtful; see the notes after them."], "products_less_reactants": {"enthalpy_at_298_K_kJ_per_mol": {"ωB97M-V": 151.9, "PBE0-D3(BJ)": 146.8, "r²SCAN-D4": 200.5, "ωB97M(2)": 296.1}, "agreement": "The 4 values agree on its sign. They span 149 kJ/mol, or 98% of ωB97M-V's.", "its_parts_kJ_per_mol": {"ωB97M-V electronic energy": 144.5, "spin–orbit shift": 0.0, "PBE0-D3(BJ) zero-point energy": 12.5, "heating to 298 K": -5.2}, "PBE0-D3(BJ)_entropy_at_298_K_J_per_mol_K": 100, "ωB97M-V_Gibbs_energy_at_1_bar_kJ_per_mol": {"298 K": 122, "500 K": 102, "700 K": 83}, "D3(BJ)_dispersion's_part_of_PBE0's_value_kJ_per_mol": 23.4}, "barrier": {"path": "One step, in the reactant's spin, in which one molecule of the co-reactant binds to the centre, and passes a hydrogen to the leaving ligand's donor atom. No other mechanism was searched, and one may be faster. Oxidative addition followed by reductive elimination, a common path on a centre with d electrons to spare, wasn't searched. No saddle in the product's spin was searched, nor the crossing to it, so the real rate may be higher or lower by powers of ten.", "search": "It's the lowest found in 40 tries with the learned potential OrbMol-v2, refined in PBE0-D3(BJ). Only the potential's own saddle, which lies close by, was followed downhill to both sides.", "check_against_measurements": "This kind of step is unchecked, as the check had no such case. A check on 9 measured activation energies (of β-hydride elimination from alkyls of B, Al and Ga, and of the decay of SiH4, Si2H6 and GeH4) missed its marks, as only 5 gave a saddle in PBE0. With ωB97M-V added for such saddles, 9 of the same cases give one, and ωB97M-V is off by a mean of 10 kJ/mol (6.3%), and most on Si2H6, whose saddle lies under its products. Its changes between like molecules are 83% off, and too few are clear for a verdict.", "notes": ["The saddle is a doublet, and leads to products of that spin or to their complex. Reaching the quartet product needs a change of spin, and a saddle in that spin may lie lower."], "from_the_separate_reactants_to_the_saddle_without_tunnelling": {"enthalpy_at_298_K_kJ_per_mol": {"ωB97M-V": 157.1, "PBE0-D3(BJ)": 135.5, "r²SCAN-D4": 131.6, "ωB97M(2)": 173.0}, "agreement": "The 4 values agree on its sign. They span 41 kJ/mol, or 26% of ωB97M-V's.", "its_parts_kJ_per_mol": {"ωB97M-V electronic energy": 154.8, "spin–orbit shift": 0.0, "PBE0-D3(BJ) zero-point energy": 9.1, "heating to 298 K": -6.9}, "PBE0-D3(BJ)_entropy_at_298_K_J_per_mol_K": -104, "ωB97M-V_Gibbs_energy_at_1_bar_kJ_per_mol": {"298 K": 188, "500 K": 212, "700 K": 237}, "D3(BJ)_dispersion's_part_of_PBE0's_value_kJ_per_mol": 1.3}, "saddle_in_PBE0-D3(BJ)": {"imaginary_wavenumber_cm⁻¹": 1122, "breaking": [{"bond": "H–H", "length_Å": 1.205, "order": 0.27}, {"bond": "Co–C", "length_Å": 2.565, "order": 0.09}], "forming": [{"bond": "C–H", "length_Å": 1.388, "order": 0.46}, {"bond": "Co–H", "length_Å": 1.511, "order": 0.46}], "moving_hydrogen's_intrinsic_charge_e": 0.12, "centre's_intrinsic_charge_e": 0.83, "atoms_Å": "Co 0.000 0.000 0.000; C -1.088 -0.909 2.138; C -2.492 -1.049 1.858; C -3.589 -0.395 2.629; C -3.567 -0.703 4.120; C -2.598 -1.622 0.611; C -1.309 -1.976 0.126; C -0.358 -1.660 1.108; H -0.667 -0.679 3.108; H -4.545 -0.703 2.200; H -3.534 0.693 2.486; H -4.392 -0.209 4.636; H -3.651 -1.778 4.295; H -2.638 -0.364 4.582; H -3.519 -1.734 0.056; H -1.115 -2.546 -0.772; H 0.608 -2.124 1.249; C 1.888 -0.468 -0.762; C 1.035 -0.182 -1.868; C 0.703 -1.124 -2.979; C -0.645 -0.866 -3.631; C 0.543 1.120 -1.668; C 1.142 1.659 -0.475; C 2.003 0.688 0.058; H 2.397 -1.407 -0.603; H 1.491 -1.066 -3.739; H 0.740 -2.147 -2.594; H -0.678 0.119 -4.100; H -1.448 -0.909 -2.892; H -0.850 -1.606 -4.407; H -0.169 1.634 -2.293; H 0.954 2.641 -0.069; H 2.586 0.774 0.961; H -1.260 0.776 0.310; H -1.048 0.249 1.373"}}, "rates": {"method": "Transition-state theory for this one path, with no tunnelling or recrossing, for a free precursor molecule in 100 Pa of the co-reactant. It's capped where the step or its reverse would outrun the collisions of hard spheres 5 Å across. Oxidative addition followed by reductive elimination, a common path on a centre with d electrons to spare, wasn't searched. No saddle in the product's spin was searched, nor the crossing to it, so the real rate may be higher or lower by powers of ten. It's the forward rate alone, in the high-pressure limit, so a small molecule at a reactor's pressure can be far slower, and a surface far faster. The rates aren't checked against measurements, and an error of 10 kJ/mol changes one 8-fold at 300 °C. The methods share their entropies, whose error can be tenfold too, and isn't in the spread.", "200 °C": {"log10_of_the_rate_per_s": {"ωB97M-V": -13.0, "PBE0-D3(BJ)": -10.7, "r²SCAN-D4": -10.2, "ωB97M(2)": -20.8}, "spread_across_methods_in_powers_of_ten": 10.5, "in_ωB97M-V": {"set_by": "the saddle", "ΔH_kJ_per_mol": 154, "log10_of_the_prefactor_of_exp(−ΔH/RT)_per_s": 4.0}}, "300 °C": {"log10_of_the_rate_per_s": {"ωB97M-V": -10.1, "PBE0-D3(BJ)": -8.1, "r²SCAN-D4": -7.7, "ωB97M(2)": -15.1}, "spread_across_methods_in_powers_of_ten": 7.4, "in_ωB97M-V": {"set_by": "the saddle", "ΔH_kJ_per_mol": 153, "log10_of_the_prefactor_of_exp(−ΔH/RT)_per_s": 3.9}}, "400 °C": {"log10_of_the_rate_per_s": {"ωB97M-V": -8.0, "PBE0-D3(BJ)": -6.3, "r²SCAN-D4": -6.0, "ωB97M(2)": -11.2}, "spread_across_methods_in_powers_of_ten": 5.2, "in_ωB97M-V": {"set_by": "the saddle", "ΔH_kJ_per_mol": 152, "log10_of_the_prefactor_of_exp(−ΔH/RT)_per_s": 3.8}}}, "species": [{"species": "Co(EtCp)2", "name": "bis(ethylcyclopentadienyl)cobalt", "formula": "C14H18Co", "spin": "doublet", "⟨S²⟩_in_ωB97M-V": 0.77, "spins_tried": ["doublet", "quartet"], "electronic_energies_of_other_low_spins_over_this_one_kJ_per_mol": {"quartet": {"ωB97M-V": 18.5, "PBE0-D3(BJ)": 21.3, "r²SCAN-D4": 62.9, "ωB97M(2)": 144.6}}, "starts_relaxed": {"by the learned potential": 90, "by DFT, until clearly higher": 4}, "in_PBE0-D3(BJ)": {"bonds_to_the_centre": [{"ligand": "EtCp", "count": 2, "binds": "by 5 of its 5 possible donor atoms", "distances_Å": {"Co–C": [2.072, 2.088, 2.104, 2.121, 2.134]}, "sum_of_those_bonds'_orders": 1.22, "ligand's_intrinsic_charge_e": -0.46}], "angles_degrees": {"EtCp–Co–EtCp": [179]}, "centre's_charge_e": {"intrinsic": 0.92, "Bader": 0.74}, "centre's_intrinsic_spin_population": 0.9, "dipole_moment_D": 0.59, "highest_filled_level_eV": -4.26, "orbital_gap_eV": 3.22, "zero_point_energy_kJ_per_mol": 736.6, "entropy_at_298_K_J_per_mol_K": 504, "strongest_harmonic_infrared_bands_[cm⁻¹,km/mol]": [[809, 130], [1055, 24], [3032, 50], [3053, 45], [3128, 108]], "atoms_Å": "Co 0.000 0.000 0.000; C 0.331 -1.594 1.360; C -0.341 -0.499 1.999; C 0.154 0.222 3.211; C -0.480 1.583 3.436; C -1.603 -0.340 1.367; C -1.646 -1.228 0.272; C -0.461 -2.032 0.293; H 1.306 -1.969 1.630; H 1.241 0.323 3.144; H -0.030 -0.412 4.086; H -0.051 2.073 4.311; H -0.329 2.232 2.572; H -1.556 1.497 3.601; H -2.345 0.404 1.609; H -2.449 -1.312 -0.444; H -0.212 -2.806 -0.415; C 0.260 2.055 -0.461; C 1.519 1.418 -0.205; C 2.503 1.850 0.835; C 3.529 0.794 1.207; C 1.711 0.425 -1.201; C 0.532 0.358 -1.970; C -0.353 1.397 -1.534; H -0.159 2.864 0.117; H 3.020 2.743 0.467; H 1.958 2.171 1.727; H 4.150 0.525 0.351; H 3.042 -0.116 1.561; H 4.192 1.156 1.994; H 2.559 -0.236 -1.284; H 0.336 -0.336 -2.773; H -1.333 1.602 -1.937"}}, {"species": "H2", "name": "hydrogen", "formula": "H2", "smiles": "[H][H]", "spin": "singlet"}, {"species": "Co(EtCp)H", "name": "(ethylcyclopentadienyl)hydridocobalt", "formula": "C7H10Co", "spin": "quartet", "⟨S²⟩_in_ωB97M-V": 3.763, "spins_tried": ["doublet", "quartet"], "electronic_energies_of_other_low_spins_over_this_one_kJ_per_mol": {"broken-symmetry doublet (a mixture of spins, with ⟨S²⟩ = 0.99 in ωB97M-V)": {"ωB97M-V": 61.6, "PBE0-D3(BJ)": 62.6, "r²SCAN-D4": 33.1, "ωB97M(2)": 4.1}}, "starts_relaxed": {"by the learned potential": 66, "by DFT, until clearly higher": 6}, "in_PBE0-D3(BJ)": {"bonds_to_the_centre": [{"ligand": "EtCp", "count": 1, "binds": "by 5 of its 5 possible donor atoms", "distances_Å": {"Co–C": [2.16, 2.161, 2.229, 2.229, 2.291]}, "sum_of_those_bonds'_orders": 0.84, "ligand's_intrinsic_charge_e": -0.62}, {"ligand": "H", "count": 1, "distances_Å": {"Co–H": 1.566}, "bond_order": 0.75, "relaxed_force_constant_N_per_m": 190, "ligand's_intrinsic_charge_e": -0.42}], "angles_degrees": {"EtCp–Co–H": [147]}, "centre's_charge_e": {"intrinsic": 1.04, "Bader": 0.84}, "centre's_intrinsic_spin_population": 2.73, "dipole_moment_D": 1.7, "highest_filled_level_eV": -6.31, "orbital_gap_eV": 4.35, "zero_point_energy_kJ_per_mol": 383.2, "entropy_at_298_K_J_per_mol_K": 396, "strongest_harmonic_infrared_bands_[cm⁻¹,km/mol]": [[303, 61], [433, 42], [819, 96], [1828, 192], [3129, 52]], "atoms_Å": "Co 0.000 0.000 0.000; C -1.079 0.374 1.914; C -1.972 -0.371 1.106; C -3.330 0.071 0.667; C -3.705 -0.360 -0.742; C -1.333 -1.597 0.800; C -0.062 -1.618 1.429; C 0.097 -0.390 2.123; H -1.267 1.366 2.296; H -4.068 -0.322 1.376; H -3.386 1.159 0.748; H -3.719 -1.447 -0.837; H -4.699 0.004 -1.006; H -2.990 0.030 -1.468; H -1.739 -2.383 0.182; H 0.649 -2.430 1.400; H 0.950 -0.097 2.716; H -0.131 0.777 -1.353"}}, {"species": "EtCpH", "name": "1-ethylcyclopentadiene", "formula": "C7H10", "smiles": "CCC1=CC=CC1", "spin": "singlet"}], "notes_on_the_results": {"doubts": ["Without the double hybrid the functionals' values of the reaction energy still span 54 kJ/mol, and no CCSD(T) decides between them.", "The reaction energy by ωB97M(2) lies 96 kJ/mol outside the range of ωB97M-V, PBE0-D3(BJ) and r²SCAN-D4. Either side may be wrong, as where one determinant describes a species badly.", "In ωB97M-V the quartet of Co(EtCp)2 is only 18 kJ/mol higher, which is too little to be sure of its spin."]}, "run_times": ["search over shapes, conformers and spins, with the learned potential OrbMol-v2, 4 runs (2 to 33 atoms): 10 to 649 s each on 4 vCPUs (AMD EPYC).", "PBE0-D3(BJ) relaxations and vibrations, in the DFT code (33 atoms): 2,020 s on 16 vCPUs (AMD EPYC).", "single points in four functionals, with PBE0's charges and bond orders, in the DFT code, 3 runs (33 to 35 atoms): 374 to 701 s each on 16 vCPUs (AMD EPYC).", "PBE0-D3(BJ) relaxations and vibrations, in the DFT code (2 atoms): 3 s on 4 vCPUs (AMD EPYC).", "single points in four functionals, with PBE0's charges and bond orders, in the DFT code (2 atoms): 10 s on 4 vCPUs (AMD EPYC).", "PBE0-D3(BJ) relaxations and vibrations, in the DFT code, 2 runs (17 to 18 atoms): 26 to 915 s each on 8 vCPUs (AMD EPYC).", "single points in four functionals, with PBE0's charges and bond orders, in the DFT code, 3 runs (17 to 18 atoms): 40 to 437 s each on 8 vCPUs (AMD EPYC).", "search for the saddle point, with the learned potential OrbMol-v2 (35 atoms): 1,092 s on 4 vCPUs (AMD EPYC).", "PBE0-D3(BJ) saddle search and vibrations, in the DFT code (35 atoms): 710 s on 16 vCPUs (AMD EPYC)."]}